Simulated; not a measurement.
{"formula": "IrSiS", "space_group": "P2_1/c", "property": "relaxed structure and formation energy", "method": {"name": "r²SCAN", "program": "our DFT code", "known_error": "On compounds other than oxides and halides in our tests, it missed measured formation enthalpies by 0.06 eV per atom and volumes by 1.6% on average. Its competing phases and elements may have used one too. Put on one zero, their energies agreed within 0.13 meV per atom in nine of ten, but about one magnetic run in fifty ended in another state."}, "notes": ["A learned potential took the relaxation's first steps, and DFT finished it. No distortion of lower symmetry was looked for, except any that an order of spins or orbitals brings, so the crystal may be unstable against one.", "The values with spin–orbit coupling rest on a further run, with no atom moved. All the others leave it out. In our tests on six compounds, our DFT code and VASP differed by 0.01 eV per atom on average in the coupling's effect on the formation energy.", "The hull is built from a list of measured and predicted phases of these elements, in the same method. Most of those were relaxed by a learned potential and then loosely by DFT, which in a few left the potential's cell as it was.", "In our tests the cohesive energies of 22 transition metals missed by 0.4 eV per atom on average, and a compound carries its elements' errors in proportion.", "The formation energy is relative to fcc Ir, diamond Si and orthorhombic S₈.", "The gap in r²SCAN is typically 20 to 30% too narrow, by our tests."], "values": {"formation_energy_eV_per_atom": -0.72, "energy_above_hull_meV_per_atom": 0, "cohesive_energy_eV_per_atom": 5.64, "band_gap_eV": 1.29, "gap_is_direct": false, "least_direct_gap_eV": 1.46, "density_g_per_cm3": 8.76, "volume_Å3_per_atom": 15.94, "magnetic_order": "none", "formation_energy_with_spin_orbit_eV_per_atom": -0.705, "band_gap_with_spin_orbit_eV": 1.21, "least_direct_gap_with_spin_orbit_eV": 1.38, "dimensions_of_bonding": 3, "is_polar": false, "nearest_neighbours_Å": {"Si–S": 2.27, "Ir–Si": 2.32}, "neighbours": {"Ir": "3 Si (1 at 2.32, 1 at 2.34 and 1 at 2.37 Å), 3 S (1 at 2.44 and 2 at 2.48 Å) and 1 Ir at 2.90 Å", "Si": "1 S at 2.27 Å and 3 Ir (1 at 2.32, 1 at 2.34 and 1 at 2.37 Å) [2 more S at 3.17 to 3.22 Å]", "S": "1 Si at 2.27 Å and 3 Ir (1 at 2.44 and 2 at 2.48 Å) [SSiIr₃ tetrahedron, angles 99 to 118°]"}, "shortest_distances_of_other_pairs_Å": {"Si–Si": 3.29}, "lowest_mixture_of_other_formulas": [{"formula": "Ir3Si2", "space_group": "P-3m1", "share_of_atoms": 0.5, "formation_energy_eV_per_atom": -0.68, "structure_is_by_analogy": true}, {"formula": "SiS2", "space_group": "Ibam", "share_of_atoms": 0.4, "formation_energy_eV_per_atom": -0.759, "structure_is_from": "the Materials Project"}, {"formula": "IrS2", "space_group": "Pnma", "share_of_atoms": 0.1, "formation_energy_eV_per_atom": -0.52, "structure_is_from": "the Materials Project"}], "energy_above_that_mixture_meV_per_atom": -24}, "structure": {"cell": {"a": 5.861, "b": 5.896, "c": 5.954, "beta": 111.6}, "sites": [["Ir", "4e", 0.2283, 0.005, 0.2079], ["Si", "4e", 0.1606, 0.1304, 0.8164], ["S", "4e", 0.3392, 0.6126, 0.1355]], "relaxed_in": "r²SCAN", "before_relaxation": {"source": "a guess, made by putting other elements into another crystal's structure, and relaxing or resizing it with learned potentials", "space_group": "P2_1/c", "cell": {"a": 5.852, "b": 5.904, "c": 5.935, "beta": 111.05}, "sites": [["Ir", "4e", 0.228, 0.003, 0.206], ["Si", "4e", 0.1595, 0.1321, 0.8143], ["S", "4e", 0.3382, 0.6119, 0.1342]]}}, "notes_on_the_results": {"notes": ["Through its 3 S, Ir shares an edge with 1 Ir, and corners with 4 Ir (Ir–S–Ir 117 to 118°). That count leaves out Si.", "Another structure of this formula, one from Alexandria in space group P2_1, lies 41 meV per atom above the crystal.", "The relaxed crystal is itself among the listed phases, one built by analogy with a form of IrSiTe.", "No moments survive from a start with parallel spins.", "The band gap is indirect, from the zone-boundary point k = (0, 0.5, 0.5) to Γ. The least direct gap lies at a point near k = (0.11, 0.45, −0.49). Here k is in the reciprocal axes of the conventional cell."]}, "run_times": {"relaxation_and_ground_state": ["The learned potential PET-MAD, first guess at the structure, which DFT may not use (12 atoms): 18 s on 4 vCPUs (AMD EPYC).", "Our DFT code, r²SCAN single point, 3 runs (12 atoms): from 7 s (36 k-points) to 20 s (192 k-points) on 4 vCPUs (AMD EPYC), summing to 44 s.", "Our DFT code, r²SCAN relaxation (12 atoms, 48 k-points, 6 steps): 18 s on 4 vCPUs (AMD EPYC).", "Our DFT code, r²SCAN single point with band energies (12 atoms, 48 k-points, bands at 127 k-points): 9 s on 16 vCPUs (AMD EPYC).", "Our DFT code, r²SCAN single point with band energies, 4 runs (12 atoms, 48 k-points): from 9 s (bands at 15 k-points) to 16 s (bands at 49 k-points) on 4 vCPUs (AMD EPYC), summing to 47 s.", "Our DFT code, r²SCAN+SOC single point with band energies (12 atoms, 36 k-points, bands at 14 k-points): 7 s on 16 vCPUs (AMD EPYC).", "Together these used 13 vCPU-minutes."]}}